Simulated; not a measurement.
{"property": "capture of carriers at a defect's level", "host": "β-Si₃N₄", "formula": "Si3N4", "space_group": "P6_3/m", "defect": "P on a site of N", "symbol": "P_N", "level": "(+2/+1)", "lies_on": "site 1 of N's 2 kinds (3 Si at a mean 1.73 Å in the crystal)", "series": ["Capture at the levels of P_N in β-Si₃N₄", "Capture at the (+2/+1) level of P_N in β-Si₃N₄, alone and with a neighbouring defect", "Capture at the (+2/+1) level of defects on a site of N in β-Si₃N₄", "Capture at the (+2/+1) level of P on an anion's site, in several hosts"], "method": "Every value is calculated by DFT, and not measured, in our plane-wave PAW DFT code. Each is under its method's name: the screened hybrid HSE06; DD-r²SCAN, which is r²SCAN with a share of 1/ε∞ = 0.248 of unscreened exact exchange; the middle-range hybrid HISS; or plain r²SCAN, whose gap is too narrow. The cell has 168 sites, on r²SCAN's lattice, with one mean-value k-point and smooth cutoffs centred on 480 eV (HSE06 and HISS) and 510 eV (DD-r²SCAN and r²SCAN). Each charge's start came from a search of many sites, shapes and spins in r²SCAN and HSE06. HSE06 relaxed those starts. To find two states that a downhill path joins, one charge's structure is then given the other charge and relaxed. Each method relaxed both states at those spins, and followed each along the line through the minima, with closed shells kept unpolarised. Lower electronic states were searched for at both minima's structures, and not at the other points. The points take a looser SCF tolerance than the default, which moved a test's energy by under 0.2 meV. Where the carrier leaves its orbital on the defect, the difference of the two curves is extended as a straight line. Levels have Kumagai and Oba's correction (Phys. Rev. B 89, 195205), and count from that method's own band edges. The ions beyond the cell are added, as a second vibration that a point charge displaces, to the relaxation energies, Huang–Rhys factors, light, barriers and cross-sections. Cross-sections follow Alkauskas, Yan and Van de Walle (Phys. Rev. B 90, 075202), on each method's anharmonic curves. All take HSE06's electron–phonon coupling with the bands within 26 meV of the edge, uncorrected for the cell's charge, and a point charge's Sommerfeld factor at HSE06's harmonic mean mass. That analysis is by our own code. There is no spin–orbit coupling, dispersion term, vibrational entropy or narrowing of the gap by vibrations.", "lab_check": {"result": "This kind missed most of the marks that were set before it was compared with measurements. Only its levels passed. The figures are HSE06's, mostly for Si, Ge and GaN, and no gate oxide or silicon nitride was checked.", "levels": "Passed in HSE06 and DD-r²SCAN, and missed in the other two. 55 of 57 were found, and missed by 0.13 eV on average (10% of the gap), and by up to 0.67. DD-r²SCAN's missed by 0.13, HISS's by 0.18 and r²SCAN's by 0.28. Differences within a host missed by 0.14 eV, which is 90% of their mean size, though those over 0.2 eV had the right sign in 93% of pairs. The only three in oxides (Ga₂O₃ and ZnO) were all about 0.4 eV too shallow (34 to 71% of their depth). HSE06's gaps of GaN and AlN are 8% too narrow, and the other hybrids' 5 to 16% too wide. Oxides' gaps may be further off.", "relaxation_energies": "Missed. 20 were too large by 0.17 eV on average (53% of the measured mean), as an offset and not a factor, and the other hybrids' were larger still. In GaN about 0.07 eV of that comes from how the measured ones are defined. Changes within a host were good to 28%, and those over 0.1 eV had the right sign in 96% of pairs. Ten phonon energies were 37% too low, largely as they leave out the ions beyond the cell.", "light": "Missed. All 16 energies were too low, by 0.45 eV on average (17%; DD-r²SCAN's missed by 12% and HISS's by 11%) and by up to 1.3 in ZnO, though changes over 0.2 eV within a host all had the right sign. Ten widths in GaN were within 11% on average, but their order was unreliable.", "cross_sections": "Missed badly. 30 of 44 got a value. The 16 that release under three times their relaxation energy were off by a median factor of 10, and by up to 10⁵. The other 14 were off by a median factor of about 6,000, and by up to 10¹⁰ or more, nearly all too low, as were all 7 at attractive centres.", "barriers": "Missed. The cross-sections' own had a value for only 11, which missed by 0.02 eV on average, or as much as their size. Of the 16 classical barriers on the curves, 8 were under 0.1 eV, and the rest were 0.12 to 2.3 eV. So a high barrier or a small cross-section here doesn't show that the real capture is slow."}, "known_error": "A random sample, of 69 levels of 25 defects, was repeated in HSE06 in a cell about twice as large, at one k-point. In gaps over 2 eV the levels moved by 0.3% of the gap on average, the relaxation energies by 1.5% of their mean and the barriers by 5% of theirs. In narrower gaps those were 1.3%, 7% and 27%, the last mostly in a few cases. Cross-sections typically moved under twofold, but at worst by over 10⁵ (in Ge). By the later, fuller set of those repeats, about one in nine distances between the minima, and one in seven Huang–Rhys factors, moved by 10% or more. Searching 26 crossings in all coordinates changed their barriers by about 20% of their mean, and lowered 5 by over 0.1 eV. In a small cell, VASP's HSE06 repeated 172 sums of the two relaxation energies to 0.3% of their mean in the wider gaps, and to 0.5% in the narrower. In one more it ended in another electronic state, and was 55% higher. A barrier that rests on an extended curve is rough. Searching 47 defects again, with three times the random moves, found a state that was over 0.1 eV lower at 5 of their 154 stable charges (3%), all in oxides.", "definitions": "Q is the mass-weighted distance along the straight line from the higher charge's minimum (x = 0) to the lower's (x = 1). A charge's relaxation energy is its energy at the other's structure above its own minimum. Its phonon energy is from the cell's curvature along Q about that minimum, and its Huang–Rhys factor counts the phonons in its relaxation. A barrier on the curves is the least classical energy at which the two states meet, with the carrier at its band's edge. Tunnelling or a crossing off the line can make a real activation energy far lower, and a repulsive centre's field adds to it. Marcus's is (released − λ)²/4λ, for the mean relaxation energy λ, where the two are within twofold. A capture is inverted if it releases more than the final charge's relaxation energy. Light's energies are vertical ones, between the level and that band's edge. They're given where they lie in the gap and both charges keep the carrier on the defect, and don't show that it glows. A width is at half height, for a Gaussian. It takes one vibration along the line for all those in the cell, and so is narrower than they would give wherever soft and stiff ones both take part. A cross-section is for direct capture by many phonons alone, into one final structure, and is the coefficient over √(3kT/m), with the density-of-states mass. It leaves out capture through excited or hydrogen-like states, other vibrations, Auger capture and light, so a real one can be far larger. The carrier is taken to be in its band, though many oxides trap holes by themselves. A host's atom between the sites, with an empty site beside it, has sometimes just swung aside by about 1 Å, with its bonds whole. A small v is a vacancy.", "notes_with_values_in_HSE06_unless_they_name_another_method": ["Some of these results are doubtful; see the notes after them."], "band_gap_eV": {"HSE06": 5.77, "DD-r²SCAN": 6.95, "HISS": 6.62, "r²SCAN": 4.99}, "level_above_valence_band_eV": {"HSE06": 1.65, "DD-r²SCAN": 2.06, "HISS": 2.1, "r²SCAN": 0.89}, "distance_between_the_minima_u½Å": {"HSE06": 3.82, "DD-r²SCAN": 3.85, "HISS": 3.87, "r²SCAN": 3.77}, "longest_move_of_an_atom_Å": {"HSE06": 0.58, "DD-r²SCAN": 0.58, "HISS": 0.59, "r²SCAN": 0.57}, "part_of_each_relaxation_energy_from_ions_beyond_the_cell_eV": 0.21, "states": [{"charge": 2, "net_spin_μB": 0, "structure_in_HSE06": "One P lies 0.58 Å from a 3-fold site of N, with 1 N at 1.83 Å and 3 Si at 2.19 Å.", "relaxation_energy_eV": {"HSE06": 1.66, "DD-r²SCAN": 1.75, "HISS": 1.88, "r²SCAN": 1.36}, "phonon_energy_meV": {"HSE06": 63, "DD-r²SCAN": 63, "HISS": 66, "r²SCAN": 59}, "Huang_Rhys_factor": {"HSE06": 25.0, "DD-r²SCAN": 26.0, "HISS": 27.0, "r²SCAN": 21.0}}, {"charge": 1, "net_spin_μB": 1, "structure_in_HSE06": "One P lies on a 3-fold site of N, with 3 Si at 2.13 Å.", "relaxation_energy_eV": {"HSE06": 2.02, "DD-r²SCAN": 2.18, "HISS": 2.25, "r²SCAN": 2.04}, "phonon_energy_meV": {"HSE06": 28, "DD-r²SCAN": 30, "HISS": 30, "r²SCAN": 29}, "Huang_Rhys_factor": {"HSE06": 66.0, "DD-r²SCAN": 68.0, "HISS": 69.0, "r²SCAN": 64.0}}], "electron_capture": {"reaction": "P_N(+2) + e⁻ → P_N(+1)", "centre": "attractive", "energy_released_eV": {"HSE06": 4.11, "DD-r²SCAN": 4.89, "HISS": 4.52, "r²SCAN": 4.09}, "barrier_on_the_curves_eV": {"HSE06": "over 2.5", "DD-r²SCAN": "over 2.5", "HISS": "over 2.5"}, "Marcus's_barrier_eV": {"HSE06": 0.7, "DD-r²SCAN": 1.09, "HISS": 0.73, "r²SCAN": 0.84}, "emitted_light_eV": {"HSE06": 2.09, "DD-r²SCAN": 2.71, "HISS": 2.27, "r²SCAN": 2.06}, "its_width_at_0_K_eV": {"HSE06": 0.61, "DD-r²SCAN": 0.64, "HISS": 0.64, "r²SCAN": 0.62}, "absorbed_light_that_frees_the_carrier_eV": {"DD-r²SCAN": 6.64, "HISS": 6.41}, "doubts_on_the_cross_section": "With the coupling at P_N(+2) instead, HSE06 gives 9.5e-23 cm². An attractive centre often captures much faster through its hydrogen-like states.", "direct_multiphonon_cross_section_at_300_K_cm²": {"HSE06": 8.1e-21, "DD-r²SCAN": "under 1e-24", "HISS": 1.2e-21, "r²SCAN": 2.1e-20}, "in_HSE06": {"coupling_eV_per_u½Å": 0.078, "coupling_taken_at": "P_N(+1)", "Sommerfeld_factor_at_300_K": 29.0, "coefficient_at_300_K_cm³_per_s": 1.1e-13, "cross_section_cm²": {"150 K": 1e-20, "450 K": 1.2e-20}, "its_activation_energy_near_300_K_eV": 0.01}}, "hole_capture": {"reaction": "P_N(+1) + h⁺ → P_N(+2)", "centre": "repulsive", "energy_released_eV": {"HSE06": 1.65, "DD-r²SCAN": 2.06, "HISS": 2.1, "r²SCAN": 0.89}, "barrier_on_the_curves_eV": {"HSE06": 0.0, "DD-r²SCAN": 0.08, "HISS": 0.03}, "Marcus's_barrier_eV": {"HSE06": 0.0, "DD-r²SCAN": 0.0, "HISS": 0.0, "r²SCAN": 0.1}, "emitted_light_eV": {"DD-r²SCAN": 0.32, "HISS": 0.22}, "absorbed_light_that_frees_the_carrier_eV": {"HSE06": 3.67, "DD-r²SCAN": 4.24, "HISS": 4.36, "r²SCAN": 2.93}, "direct_multiphonon_cross_section_at_300_K_cm²": {"HSE06": 6.3e-18, "DD-r²SCAN": 1.4e-18, "HISS": 2.6e-18, "r²SCAN": 1.5e-19}, "its_range_among_the_hybrids_in_decades": 0.7, "in_HSE06": {"coupling_eV_per_u½Å": 0.028, "coupling_taken_at": "P_N(+2)", "Sommerfeld_factor_at_300_K": 0.00019, "coefficient_at_300_K_cm³_per_s": 7.3e-11, "cross_section_cm²": {"150 K": 4.7e-19, "450 K": 2e-17}, "its_activation_energy_near_300_K_eV": 0.08}}, "agreement_between_methods": {"the_level_lies": {"in the gap's lower half": "HSE06, DD-r²SCAN, HISS and r²SCAN"}, "the_lower_barrier_on_the_curves_is": {"the hole's": "HSE06, DD-r²SCAN, HISS and r²SCAN"}, "the_electron's_capture_is": {"inverted": "HSE06, DD-r²SCAN, HISS and r²SCAN"}, "the_hole's_capture_is": {"not inverted": "HSE06 and r²SCAN", "inverted": "DD-r²SCAN and HISS"}, "range_of_λ_among_the_hybrids_as_percent_of_its_mean": 12}, "atoms_in_HSE06": {"orbital_that_takes_the_carrier": "By Löwdin's projections at x = 0.4 and one k-point, which can make like atoms differ, it has 54% on P1 (mostly p) and 23% on N1 (mostly p), and 0% on the half of the atoms that is furthest from the defect.", "bonds_and_near_distances_that_change_most_Å_from_+2_to_+1": ["N1–P1 1.832 → 2.780", "Si5–N1 1.918 → 1.763", "Si6–N1 1.918 → 1.763", "Si4–N1 1.918 → 1.763", "Si2–P1 2.192 → 2.125", "Si3–P1 2.192 → 2.125"], "columns": "atom | place at x = 0, in Å from the defect's middle | move to x = 1, in Å | moments at x = 0 and 1, in μB | Bader charges likewise", "nearest_atoms": ["P1 | 0.00 0.00 0.00 | 0.00 0.00 -0.58 | 0.00 0.54 | -0.82 -1.55", "N1 | 0.00 0.00 1.83 | 0.00 0.00 0.37 | 0.00 0.10 | -2.22 -2.33", "Si1 | 1.93 0.88 -0.56 | 0.01 -0.01 -0.02 | 0.00 0.03 | 3.10 3.10", "Si2 | -0.21 -2.11 -0.56 | -0.01 -0.01 -0.02 | 0.00 0.03 | 3.10 3.10", "Si3 | -1.72 1.23 -0.56 | 0.00 0.01 -0.02 | 0.00 0.03 | 3.10 3.10", "Si4 | -0.21 -1.85 2.28 | 0.00 0.10 0.03 | 0.00 0.01 | 3.16 3.19", "Si5 | -1.50 1.11 2.28 | 0.09 -0.06 0.03 | 0.00 0.01 | 3.16 3.18", "Si6 | 1.71 0.75 2.28 | -0.09 -0.05 0.03 | 0.00 0.01 | 3.16 3.18", "N2 | 0.00 0.00 -3.31 | 0.00 0.00 -0.05 | 0.00 0.10 | -2.37 -2.33"]}, "curves_in_HSE06": {"columns": "x | Q in u½Å | the cell's energy in eV above its own minimum, of P_N(+2) | of P_N(+1). Brackets mark a point that the curve leaves out, as one charge's electrons are changing their state there or before it, and a dash one that wasn't obtained.", "points": ["-0.44 | -1.67 | 2.678 | 5.571", "-0.35 | -1.35 | 1.459 | 4.255", "-0.25 | -0.97 | 0.626 | 3.253", "-0.19 | -0.73 | 0.317 | 2.796", "0.00 | 0.00 | 0.000 | 1.814", "0.20 | 0.76 | 0.181 | 1.088", "0.40 | 1.53 | 0.537 | 0.564", "0.60 | 2.29 | 0.904 | 0.232", "0.80 | 3.06 | 1.215 | 0.055", "1.00 | 3.82 | 1.457 | 0.000", "1.32 | 5.03 | 1.762 | 0.143", "1.64 | 6.26 | 2.135 | 0.636", "1.92 | 7.33 | 2.647 | 1.429", "2.20 | 8.41 | 3.429 | 2.616"]}, "host_crystal": {"primitive_cell_Å": ["0.0000 0.0000 -2.9061", "3.8027 -6.5865 0.0000", "-7.6055 0.0000 0.0000"], "supercell_matrix": [[0, 2, 1], [0, 1, -1], [-4, -1, 0]], "nearest_image_Å": 13.2, "means_over_directions_in_r²SCAN": {"optical_permittivity": 4.02, "static_permittivity": 7.75, "mean_longitudinal_optical_phonon_meV": 130}, "masses_of_one_band_and_valley_in_HSE06": {"electron": {"density_of_states": 0.71, "harmonic_mean": 0.47}, "hole": {"density_of_states": 1.0, "harmonic_mean": 0.96}}}, "notes_on_the_results": {"notes_with_values_in_HSE06_unless_they_name_another_method": ["P_N(+1) is never the lowest charge (a negative U), by at least 0.04 eV: +2 and 0 are equal at 1.61 eV from the valence band's edge, though their lowest states and its own aren't all on one kind of site.", "In HSE06, DD-r²SCAN and HISS the bound on the electron's barrier holds only on this straight line. Two parabolas with the mean relaxation energy would cross at under half that height, so a bent path may be far lower."]}, "run_times": ["HSE06 relaxation and search for lower electronic states in our DFT code, 3 runs (168 atoms): 16 to 22 s each on one H100.", "HSE06 in our DFT code: both charges' relaxations, the points of both curves, and the searches for lower electronic states (168 atoms): 201 s on one H100.", "HSE06 relaxation of the perfect supercell, and band edges in the primitive cell, in our DFT code (168 atoms): 27 s on one H200.", "HSE06 electron–phonon couplings with the band edges in our DFT code (168 atoms): 104 s on one H100.", "DD-r²SCAN in our DFT code: both charges' relaxations, the points of both curves, and the searches for lower electronic states (168 atoms): 172 s on one H100.", "DD-r²SCAN relaxation of the perfect supercell, and band edges in the primitive cell, in our DFT code (168 atoms): 17 s on one H200.", "HISS in our DFT code: both charges' relaxations, the points of both curves, and the searches for lower electronic states (168 atoms): 167 s on one H100.", "HISS relaxation of the perfect supercell, and band edges in the primitive cell, in our DFT code (168 atoms): 37 s on one H200.", "r²SCAN in our DFT code: both charges' relaxations, the points of both curves, and the searches for lower electronic states (168 atoms): 335 s on 32 vCPUs (AMD EPYC).", "r²SCAN relaxation of the perfect supercell, and band edges in the primitive cell, in our DFT code (168 atoms): 12 s on 32 vCPUs (AMD EPYC)."]}